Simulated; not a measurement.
{"conductor": "Au (fcc)", "space_group": "Fm-3m (225)", "shape": "a free-standing wire along [110]", "atoms_in_the_bare_cut's_repeat": "Au69", "nominal_diameter_nm_at_r²SCAN's_lattice": 2.3, "series": ["The wires of Au (fcc) along [110]"], "about": "The ballistic conductance counts the channels that are open along the current, with the atoms at rest. It's the most that this perfect periodic structure could pass, with ideal contacts, and isn't a resistivity: a real line conducts far less once it's longer than a mean free path, and roughness can scatter its surface's states most.", "method": "Plane-wave PAW DFT in VASP, in r²SCAN, PBEsol and RPBE, at 450 eV, with the datasets Au, about 11 Å of vacuum and no dipole correction. The structure is r²SCAN's, and in PBEsol and RPBE it's scaled evenly to that method's own bulk volume, without being relaxed again. The self-consistent run, which gives the work function, has a Gaussian smearing of 0.06 eV, and k-points that span 60 Å or more. In its fixed potential we took the bands and their slopes at 66 k-points in r²SCAN, on a mesh that is 3 times as fine near the Fermi level. Our own script then continued each level linearly across its cell of that mesh, found the chemical potential at 300 K, and averaged the number of open channels over the electrons' energies. The bulk's values are calculated likewise, along the same direction. The nominal diameter and cross-section are those of a cylinder that holds the conductor's atoms at the bulk's mean volume for an atom. The excess energy is at 0 K, over as much of the bulk crystal as its atoms make. 1 fΩ m² is 10⁻¹⁵ Ω m², and one quantum is 77.5 µS.", "structure_found_by": "Of the round cuts of about this diameter through the crystal, we took the one that breaks the fewest bonds for its girth, by a count of bonds and not by DFT. It keeps r²SCAN's bulk lattice along its axis, in the shortest repeat. PBEsol relaxed all its atoms, both as cut and from a shaken start with no symmetry. The shaken one ended no lower, to within 17 meV, so r²SCAN then relaxed the other. Longer repeats and other packings weren't searched, so it needn't be the lowest form, and a real wire might reconstruct or break up. r²SCAN's relaxation has 0.1 eV of smearing, and k-points that span 40 Å or more. With those it also tried a start with parallel moments and one with mixed signs. No moment of 0.1 μB stayed that lowers the cell by 3 meV, so the final runs start with no spin.", "tests": "Our sums gave free electrons' exact conductance within 1% in one, two and three dimensions, but they can miscount at a node or a small gap, usually upwards, unless the mesh there is very fine. Several metals' bulk conductances are within about 1% of those that a second code, our DFT code, gave by another method, and CoSi's and CuAl2's within 3%. A finer mesh moved most tested bulks' by at most about 1%. In six wires, of Cu, Ru, Mo, NiAl, CoSi and NbAs, a cutoff of 600 eV, 5 Å more vacuum or denser k-points in the self-consistent run moved r²SCAN's conductance by at most 1.3%, its excess energy by 0.2% and its work function by 0.09 eV (2%). Two other settings matter more. ", "lab_check": "The conductance hasn't been checked against measurements. The work functions missed our check, on 24 clean faces of ten elements, in films of 1.5 nm or more, against Derry, Kern and Worth's recommended values (as arXiv:1902.07811 quotes them). On average r²SCAN's were 0.28 eV (5.9%) off, PBEsol's 0.20 eV (4.2%) and RPBE's 0.41 eV (8.7%), mostly too low, where our mark was 5%. Their changes between faces were 38 to 43% off, against a mark of 35%, though about 89% had the right sign.", "results": {"r²SCAN": {"ballistic_conductance_along": {"[110]": {"in_quanta_of_2e2_over_h": 49.0, "per_area_of_the_cross_section_per_fOhm_m2": 0.913, "the_bulk's_per_fOhm_m2": 0.902, "over_the_bulk's": 1.01, "quanta_with_the_chemical_potential_shifted_by_eV": {"-0.2": 44.2, "-0.1": 46.6, "+0.1": 48.7, "+0.2": 47.7}, "conductivity_over_the_bulk's_if_all_states_had_one_lifetime": 0.867}}, "density_of_states_at_the_chemical_potential_per_eV_and_atom_of_the_conductor": 0.34, "the_bulk's_density_of_states": 0.27, "work_function_eV": 5.11, "excess_energy_eV_per_atom": 0.187, "excess_energy_per_nominal_surface_J_m2": 0.98}, "PBEsol": {"lengths_scaled_by": 0.9891, "ballistic_conductance_along": {"[110]": {"in_quanta_of_2e2_over_h": 48.4, "per_area_of_the_cross_section_per_fOhm_m2": 0.923, "the_bulk's_per_fOhm_m2": 0.918, "over_the_bulk's": 1.0, "quanta_with_the_chemical_potential_shifted_by_eV": {"-0.2": 45.3, "-0.1": 46.3, "+0.1": 49.3, "+0.2": 49.1}, "conductivity_over_the_bulk's_if_all_states_had_one_lifetime": 0.857}}, "density_of_states_at_the_chemical_potential_per_eV_and_atom_of_the_conductor": 0.339, "the_bulk's_density_of_states": 0.284, "work_function_eV": 5.22, "excess_energy_eV_per_atom": 0.208, "excess_energy_per_nominal_surface_J_m2": 1.11}, "RPBE": {"lengths_scaled_by": 1.0173, "ballistic_conductance_along": {"[110]": {"in_quanta_of_2e2_over_h": 48.7, "per_area_of_the_cross_section_per_fOhm_m2": 0.877, "the_bulk's_per_fOhm_m2": 0.873, "over_the_bulk's": 1.01, "quanta_with_the_chemical_potential_shifted_by_eV": {"-0.2": 44.0, "-0.1": 46.0, "+0.1": 47.8, "+0.2": 47.7}, "conductivity_over_the_bulk's_if_all_states_had_one_lifetime": 0.873}}, "density_of_states_at_the_chemical_potential_per_eV_and_atom_of_the_conductor": 0.361, "the_bulk's_density_of_states": 0.295, "work_function_eV": 4.93, "excess_energy_eV_per_atom": 0.117, "excess_energy_per_nominal_surface_J_m2": 0.59}}, "agreement_on_the_conductance_per_area": {"[110]": {"range_across_methods_as_percent_of_their_mean": 5, "it_is": "within 3% of the bulk's in at least one method"}}, "inside_the_wire": {"about": "In r²SCAN. The shares of the conductance along [110] weigh each state by its projections on the atoms' spheres, which favour d orbitals.", "a_bond_joins_atoms_of_the_ideal_cut_within_A": 3.5, "percent_of_the_bulk's_bonds_lost": 11, "mean_change_in_a_bond's_length_percent": -0.5, "widest_distance_across_between_nuclei_A": 22.6, "percent_of_atoms_that_lost_a_bond": 38, "percent_of_the_conductance_on_those": 39}, "structure_in_r²SCAN": {"repeat_A": [[2.9184, 0.0, 0.0]], "currents'_directions": {"[110]": [1.0, 0.0, 0.0]}, "atoms_A": [["Au", 0.0, 8.575, 14.852], ["Au", 1.459, 9.383, 17.224], ["Au", 1.459, 11.082, 14.823], ["Au", 1.459, 6.068, 14.882], ["Au", 1.459, 7.767, 12.48], ["Au", 0.0, 6.884, 17.241], ["Au", 0.0, 10.266, 12.463], ["Au", 0.0, 11.869, 17.181], ["Au", 0.0, 5.281, 12.524], ["Au", 1.459, 7.721, 19.624], ["Au", 1.459, 9.429, 10.081], ["Au", 1.459, 12.792, 12.458], ["Au", 1.459, 4.358, 17.247], ["Au", 0.0, 10.201, 19.607], ["Au", 0.0, 13.602, 14.801], ["Au", 0.0, 3.548, 14.904], ["Au", 0.0, 6.949, 10.098], ["Au", 0.0, 5.225, 19.587], ["Au", 0.0, 11.925, 10.118], ["Au", 1.459, 12.692, 19.534], ["Au", 1.459, 14.363, 17.173], ["Au", 1.459, 2.787, 12.532], ["Au", 1.459, 4.458, 10.17], ["Au", 0.0, 8.554, 22.025], ["Au", 0.0, 15.334, 12.443], ["Au", 0.0, 1.816, 17.262], ["Au", 0.0, 8.596, 7.68], ["Au", 1.459, 11.061, 7.707], ["Au", 1.459, 11.017, 21.985], ["Au", 1.459, 16.116, 14.777], ["Au", 1.459, 6.089, 21.998], ["Au", 1.459, 14.487, 10.128], ["Au", 1.459, 1.034, 14.928], ["Au", 1.459, 6.133, 7.72], ["Au", 1.459, 2.663, 19.576], ["Au", 0.0, 15.219, 19.549], ["Au", 0.0, 1.931, 10.155], ["Au", 0.0, 13.495, 21.847], ["Au", 0.0, 16.812, 17.159], ["Au", 0.0, 3.62, 21.856], ["Au", 0.0, 13.53, 7.848], ["Au", 0.0, 0.338, 12.545], ["Au", 0.0, 3.655, 7.858], ["Au", 1.459, 9.301, 24.496], ["Au", 1.459, 7.849, 5.208], ["Au", 1.459, 17.914, 12.323], ["Au", 1.459, -0.764, 17.382], ["Au", 0.0, 6.877, 24.483], ["Au", 0.0, 10.273, 5.222], ["Au", 0.0, 17.093, 10.043], ["Au", 0.0, 0.057, 19.662], ["Au", 0.0, 11.709, 24.459], ["Au", 0.0, 18.68, 14.606], ["Au", 0.0, -1.53, 15.099], ["Au", 0.0, 5.441, 5.246], ["Au", 1.459, 16.029, 21.897], ["Au", 1.459, 17.702, 19.532], ["Au", 1.459, 4.458, 24.419], ["Au", 1.459, 12.692, 5.285], ["Au", 1.459, -0.552, 10.172], ["Au", 1.459, 1.121, 7.808], ["Au", 1.459, 16.226, 7.783], ["Au", 1.459, 0.924, 21.921], ["Au", 1.459, 19.187, 16.997], ["Au", 1.459, -2.037, 12.708], ["Au", 1.459, 14.132, 24.14], ["Au", 1.459, 3.018, 5.564], ["Au", 0.0, 2.041, 24.09], ["Au", 0.0, 15.109, 5.615]]}, "run_times": ["r²SCAN relaxation of a bulk crystal, in VASP, 2 runs (1 atoms): 11 to 29 s each on 16 vCPUs (AMD EPYC, Intel Xeon).", "r²SCAN bands of a bulk crystal, in VASP (1 atoms): 140 s on 16 vCPUs (AMD EPYC).", "PBEsol relaxation of a bulk crystal, in VASP, 2 runs (1 atoms): 5 to 12 s each on 16 vCPUs (AMD EPYC).", "PBEsol bands of a bulk crystal, in VASP (1 atoms): 50 s on 16 vCPUs (AMD EPYC).", "RPBE relaxation of a bulk crystal, in VASP, 2 runs (1 atoms): 8 to 11 s each on 16 vCPUs (AMD EPYC).", "RPBE bands of a bulk crystal, in VASP (1 atoms): 76 s on 16 vCPUs (Intel Xeon).", "PBEsol relaxation of a wire, in VASP, 2 runs (69 atoms): 18,995 to 28,159 s each on 32 vCPUs (AMD EPYC, Intel Xeon).", "r²SCAN relaxation of a wire, in VASP (69 atoms): 19,210 s on 32 vCPUs (Intel Xeon).", "r²SCAN single point of a wire, in VASP, 2 runs (69 atoms): 7,771 to 14,175 s each on 32 vCPUs (AMD EPYC, Intel Xeon).", "r²SCAN bands of a wire, in VASP (69 atoms): 17,803 s on 32 vCPUs (AMD EPYC).", "r²SCAN single point of a bulk crystal, in VASP (1 atoms): 57 s on 16 vCPUs (Intel Xeon).", "PBEsol bands of a wire, in VASP (69 atoms): 15,155 s on 32 vCPUs (AMD EPYC).", "PBEsol single point of a bulk crystal, in VASP (1 atoms): 27 s on 16 vCPUs (Intel Xeon).", "RPBE bands of a wire, in VASP (69 atoms): 26,896 s on 32 vCPUs (Intel Xeon).", "RPBE single point of a bulk crystal, in VASP (1 atoms): 29 s on 16 vCPUs (Intel Xeon)."]}